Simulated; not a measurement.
{"compound": "Ta(dmamp)2(NtBu)Cl", "formula": "C16H37ClN3O2Ta", "g_per_mol": 519.9, "ligands_with_charges_guessed_from_their_bond_lengths": {"dmamp": "CN(C)CC(C)(C)[O-], bound by 1 N and 1 O", "NtBu": "CC(C)(C)[N-2], bound by 1 N", "Cl": "[Cl-], bound by 1 Cl"}, "crystal": "The start is a measured structure (at 230 K, Park et al., 2012, doi:10.1021/om300436p; COD 4079060). As it's used here, it's in P2_1/c and is made of molecules, with 4 C16H37ClN3O2Ta in a primitive cell.", "method": "Plane-wave PAW DFT in VASP 6.6.1, at 520 eV, without spin–orbit coupling. rev-vdW-DF2 relaxed the crystal, with its cell and in its starting symmetry unless a mode at Γ proved clearly unstable, and the free molecule. r²SCAN-D4, r²SCAN+rVV10 and, in all but the dearest crystals, PBE0-D4 are single points on those structures. The compound is taken to stay this crystal and to evaporate whole: melting, other crystal forms, the loss of a ligand and decomposition weren't calculated, so a value doesn't show that it can be sublimed. Each molecule is in a cube that keeps it over 9 Å from its images, with a dipole correction. The crystal's k-mesh is 2×2×1 for its energies, in a primitive cell of 9.8×13.1×16.6 Å, and repeats over at least 10.5 Å for its relaxation. PBE0's exact exchange is cut off at 7 Å in both phases. No larger or smaller molecule was tried in the vapour. Its vibrations weren't calculated, so it has no vapour pressure, and the crystal's stability is untested.", "known_errors": ["In a check against measurements, rev-vdW-DF2 met our marks for enthalpies and temperatures, but missed our mark for changes between like compounds. They're mostly halides, carbonyls, cyclopentadienyls and β-diketonates, with no amide or alkoxide. Some vibrations, single points and gases' shapes were redone after its first scores.", "On 69 measured crystals the enthalpy's mean error was 13% in rev-vdW-DF2, 13% in r²SCAN-D4, 19% in r²SCAN+rVV10 and 11% in PBE0-D4, with biases of +8%, +3%, +17% and +3%. Part of that is the measurements', as two of one compound differ by 13% on average, in the 39 that have several. In rev-vdW-DF2 the change between 92 like pairs was off by 14 kJ/mol (81% of its mean size), with the right sign in 40 of the 53 changes of 10 kJ/mol or more.", "On 29, the kelvins at which a measured pressure is reached were off by 8%, 12%, 8% and 12%, in that order of methods, and the pressures by a mean 1.0, 1.6, 1.0 and 1.7 powers of ten. For the 16 metal-organics, hypothetical packings included, log10 of the calculated pressure over the measured one averaged +1.2, +1.9, +0.1 and +2.4, and 9 M(acac)3's entropies of sublimation were 12 to 20% too high, which r²SCAN+rVV10's high enthalpies offset.", "Hypothetical packings were off by 24% in 25 enthalpies and 15% in 6 temperatures, in rev-vdW-DF2. The worst temperature, ZrBr4's, was off by -44%.", "A second DFT program, our DFT code, repeated 44 early crystals' static energies on the same structures. It differed by a mean 1.5% in r²SCAN+rVV10, but was always lower in rev-vdW-DF2: by 4 to 7% for compounds with carbon, and by up to 18% for halides.", "In small crystals, 680 eV (six tested) or finer grids (five) moved the static energies by 0.6% at most. Another 3 Å on the least vacuum and the mesh's least repeat (eleven) moved them by up to 0.3%, or 2% in SbI3. A larger cell for the vibrations moved six crystals' entropies by up to 1.6%, and their lowest optical modes by up to 7%, but in 39 whose first cell had forces of over 0.04 eV/Å it moved the entropy by up to 6%, and in 17 of those a low mode by 10 to 58%. ", "For a random 30 early molecules of over 35 atoms, a longer search of the gas's shapes, from another seed, gained at most 0.6 kJ/mol (0.3% of the static energy). "], "spin": {"net_unpaired_electrons": "0", "about": "No other spin of the crystal's own molecule was calculated."}, "sublimation": [{"change": "Ta(dmamp)2(NtBu)Cl, crystal → Ta(dmamp)2(NtBu)Cl, gas", "static_energy_kJ_per_mol": {"rev-vdW-DF2": 124.9, "r²SCAN-D4": 108.0, "r²SCAN+rVV10": 129.1, "PBE0-D4": 102.2, "range": "26.9 kJ/mol, 23% of their mean size"}, "enthalpy_at_298_K_kJ_per_mol_guessed_as_2RT_less": {"rev-vdW-DF2": 119.9, "r²SCAN-D4": 103.0, "r²SCAN+rVV10": 124.2, "PBE0-D4": 97.3, "range": "26.9 kJ/mol, 24% of their mean size"}}], "parts_of_the_first_static_energy_kJ_per_mol": {"parting_the_rigid_molecules_in_rev-vdW-DF2": 130.9, "their_relaxing_in_the_gas_in_rev-vdW-DF2": -6.0, "the_D4_term_of_r²SCAN-D4": 74.1, "the_D4_term_of_PBE0-D4": 114.6}, "in_rev-vdW-DF2": {"mean_bonds_Å": {"measured": {"Ta–Cl": 2.402, "Ta–N": 2.252, "Ta–O": 1.938}, "relaxed_crystal": {"Ta–Cl": 2.44, "Ta–N": 2.274, "Ta–O": 1.961}, "gas": {"Ta–Cl": 2.419, "Ta–N": 2.29, "Ta–O": 1.958}}, "crystal": {"density_g_per_cm3": 1.619, "short_contacts_between_molecules_Å": {"C···H": 2.68, "H···H": 2.2, "O···H": 2.68, "Ta···C": 4.14}, "space_group": "P2_1/c", "hall_symbol": "-P 2ybc", "cell_Å_and_degrees": [9.835, 13.099, 18.779, 90.0, 118.191, 90.0], "fractional_sites": "Ta 0.8600 0.3245 0.7649; Cl 0.7441 0.1883 0.8070; O 0.8359 0.3983 0.6686; O 0.8602 0.4299 0.8389; N 0.0617 0.2940 0.8213; N 0.8353 0.1992 0.6660; N 0.5827 0.4019 0.7103; C 0.3298 0.2877 0.8474; C 0.2314 0.1710 0.9198; C 0.2578 0.3589 0.9491; C 0.0338 0.4199 0.6275; C 0.7596 0.3884 0.5261; C 0.7646 0.4279 0.9347; C 0.7463 0.5851 0.8554; C 0.2179 0.2780 0.8828; C 0.8857 0.3642 0.6122; C 0.7390 0.4683 0.8526; C 0.6729 0.1793 0.6064; C 0.9102 0.0996 0.6997; C 0.4475 0.3370 0.6620; C 0.5702 0.4955 0.6637; C 0.9211 0.2486 0.6277; C 0.5824 0.4262 0.7870; H 0.3019 0.2318 0.7985; H 0.4503 0.2747 0.8940; H 0.3215 0.3648 0.8221; H 0.1556 0.1656 0.9481; H 0.3514 0.1557 0.9661; H 0.1972 0.1109 0.8735; H 0.2552 0.4357 0.9247; H 0.3736 0.3457 0.0002; H 0.1724 0.3568 0.9713; H 0.0134 0.5024 0.6169; H 0.0766 0.3906 0.5866; H 0.1234 0.4076 0.6904; H 0.6491 0.3513 0.5115; H 0.7948 0.3632 0.4812; H 0.7401 0.4714 0.5196; H 0.7725 0.3440 0.9352; H 0.6676 0.4499 0.9456; H 0.8717 0.4595 0.9839; H 0.8599 0.6098 0.9035; H 0.6570 0.6159 0.8691; H 0.7290 0.6182 0.7980; H 0.6659 0.1303 0.5568; H 0.6135 0.2515 0.5810; H 0.6158 0.1407 0.6372; H 0.8464 0.0606 0.7265; H 0.0286 0.1131 0.7473; H 0.9129 0.0512 0.6522; H 0.4574 0.2656 0.6948; H 0.4418 0.3196 0.6035; H 0.3392 0.3764 0.6504; H 0.5578 0.4744 0.6043; H 0.4695 0.5418 0.6557; H 0.6758 0.5409 0.6946; H 0.8982 0.2075 0.5716; H 0.0440 0.2395 0.6712; H 0.5594 0.3539 0.8090; H 0.4871 0.4799 0.7762"}, "gas": {"Ta(dmamp)2(NtBu)Cl": {"search": "The learned potential OrbMol-v2 relaxed 32 shaken starts, with any groups turned, and no other isomer tried. DFT relaxed the shape that it has in the crystal's start, and the potential's lowest. They ended within 0.3 kJ/mol.", "ligand_atoms_at_bonding_distance": "Ta has 1 Cl and 3 N and 2 O", "dipole_D": 3.99, "structure_Å": "Ta -0.089 0.080 0.057; Cl -1.215 2.218 -0.038; O 1.158 -1.026 -0.991; O 0.746 0.253 1.809; N -1.394 -1.042 0.564; N -0.905 -0.085 -2.222; N 2.033 1.657 -0.101; C -3.366 -0.818 1.947; C -1.589 -2.528 2.461; C -3.079 -2.820 0.450; C 0.603 -3.353 -1.317; C 1.829 -2.040 -3.061; C 0.856 1.981 3.455; C 2.820 0.504 3.000; C -2.345 -1.796 1.336; C 0.751 -1.977 -1.972; C 1.626 1.225 2.363; C -0.161 0.808 -3.133; C -2.352 0.172 -2.388; C 2.032 2.761 -1.078; C 3.237 0.834 -0.328; C -0.632 -1.516 -2.525; C 2.018 2.240 1.258; H -2.851 -0.092 2.593; H -4.119 -1.358 2.545; H -3.883 -0.258 1.152; H -0.870 -3.246 2.036; H -2.288 -3.076 3.113; H -1.027 -1.801 3.067; H -3.633 -2.311 -0.355; H -3.800 -3.403 1.044; H -2.365 -3.522 -0.009; H 1.584 -3.714 -0.974; H 0.187 -4.089 -2.025; H -0.069 -3.272 -0.450; H 1.579 -2.802 -3.815; H 2.793 -2.309 -2.603; H 1.950 -1.076 -3.577; H -0.065 2.409 3.033; H 1.467 2.797 3.875; H 0.586 1.292 4.268; H 2.451 -0.183 3.777; H 3.504 1.227 3.471; H 3.388 -0.087 2.271; H -0.436 0.611 -4.188; H 0.916 0.650 -3.006; H -0.405 1.850 -2.883; H -2.558 1.226 -2.164; H -2.907 -0.453 -1.678; H -2.670 -0.057 -3.423; H 2.083 2.351 -2.096; H 2.908 3.425 -0.931; H 1.109 3.347 -0.971; H 3.262 0.515 -1.378; H 4.154 1.413 -0.098; H 3.204 -0.070 0.286; H -0.712 -1.692 -3.617; H -1.424 -2.089 -2.024; H 1.256 3.033 1.240; H 2.996 2.712 1.487"}}}, "run_times": ["r²SCAN single point on a molecule, to choose its spin, in VASP (60 atoms): 93 s on 16 vCPUs (AMD EPYC).", "rev-vdW-DF2 relaxation of a crystal and its cell in VASP (240 atoms): 2,123 s on 32 vCPUs (AMD EPYC).", "single points on a crystal, up to r²SCAN+rVV10, in VASP (240 atoms): 659 s on 32 vCPUs (AMD EPYC).", "single points on a crystal, up to PBE0, in VASP (240 atoms): 3,531 s on 32 vCPUs (AMD EPYC).", "rev-vdW-DF2 single point on a molecule in its crystal's shape, in VASP (60 atoms): 137 s on 16 vCPUs (Intel Xeon).", "a search of a molecule's shapes, with the learned potential OrbMol-v2 (60 atoms): 247 s on 8 vCPUs (AMD EPYC).", "rev-vdW-DF2 relaxation of a molecule in VASP, 2 runs (60 atoms): 1,268 to 2,046 s each on 16 vCPUs (AMD EPYC).", "single points on a molecule, up to r²SCAN+rVV10, in VASP (60 atoms): 543 s on 16 vCPUs (AMD EPYC).", "single points on a molecule, up to PBE0, in VASP (60 atoms): 510 s on 16 vCPUs (AMD EPYC)."]}